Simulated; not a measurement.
{"title": "Further dissociation, on bare α-Al₂O₃(0001): first Si₂Cl₆ dissociates at its bond to SiCl₃; and in this step the fragment gives Cl to the face", "sort": "further dissociation", "process": "Steps of this sort occur in chemical vapour and atomic layer deposition. These molecules and this surface are one of many combinations that were calculated for comparison, and need not be a working process.", "equation": "SiCl₃* → SiCl₂* + Cl*", "notation": "A star marks what is bound to the surface. SiCl₃ is trichlorosilyl.", "surface": "bare α-Al₂O₃(0001), carrying the product of Si₂Cl₆ → SiCl₃* + SiCl₃*. As first prepared, its Si atom was bonded to one O of the face's own", "molecules": ["Si₂Cl₆, hexachlorodisilane (HCDS)"], "series": [{"series": "on several surfaces: first Si₂Cl₆ dissociates at its bond to SiCl₃; and in this step the fragment gives Cl to the face", "what_changes": "the surface", "here": "bare α-Al₂O₃(0001)"}], "method": {"slab": "The slab was cut from the bulk crystal, with 4 Al–O₃–Al layers, of which the lowest is held. Its back is bare and relaxed. The cell has r²SCAN+rVV10's own lattice constants. For this record DFT relaxed all but the 35 held atoms of the slab's 148 (Al₅₆Si₂O₈₄Cl₆), in a periodic cell of 12.58 by 12.58 Å at 120° (1.37 nm²) that is 25 Å high.", "dft": "Plane-wave PAW DFT in our DFT code, with a cutoff of 540 eV (around which the plane waves fade out), the Γ point alone, Gaussian smearing of 0.01 eV and a dipole correction. Structures were converged on r²SCAN+rVV10's own forces, to 0.03 eV/Å unless a doubt says otherwise, by our optimiser, in which a learned potential only chooses the next point. Each energy is then a single point with a search for lower electronic states, magnetic ones included. The values in HSE06-D3(BJ), rev-vdW-DF2, RPBE and ωB97M-V are such single points on r²SCAN+rVV10's structures, and not those methods' own minima or saddles. RPBE has no dispersion term, so can put a state that dispersion binds, as it does a large adsorbed molecule, far too high.", "search": "Paths were searched with the potential PET-MAD (PET-MAD-S 1.6, learned from r²SCAN without spin), with D3(BJ) added. From 12 choices of reacting atoms it relaxed 192 poses with the bonds half made, tried to climb from 32 of them to saddles, and drove the bonds from 20 other starts, and found 22 paths, repeats included. The choices were of these sorts: towards an Al atom bonded to three O, with the Si brought to an O atom bonded to three Al; towards an Al atom bonded to one Cl and three O, with the Si brought to an O atom bonded to three Al. A second learned potential made 152 further searches for saddles. The path that is given began as the second potential's proposal. 5 of the lowest paths were then tried in DFT. The record gives one that runs downhill from the gas if there is one, and otherwise the lowest, preferring those without side reactions. Each saddle has a negative curvature in DFT, and was followed down on both sides. A lower path, or another reaction altogether, may exist.", "zero_point_terms": "They are harmonic, from the vibrations of 11 atoms at and around the reacting bonds, with all the others held. Each is for r²SCAN+rVV10's own states, and needn't suit a method whose value is between others.", "warnings": "The optimiser's points go through the program's interface for dynamics, which can warn of a trajectory's energy whenever the search jumps to an unrelated structure. A real change of electronic state at a given structure shows against its single point, and is then listed as a doubt."}, "known_errors": ["This sort of step hasn't been checked against measurements. Where 17 of our saddles' energies from the gas were set against experiments, mostly for small molecules on silicon and metals, r²SCAN+rVV10 was off by 0.38 eV on average (70% of their mean size), and too low in 16. On the same structures the error was 0.30 eV (55%) in rev-vdW-DF2, 0.28 eV (51%) in RPBE.", "In 97 random steps of this kind, searched with one potential, a second search with twice the tries found a path more than 0.1 eV lower, or one with no barrier, in 16, where barriers averaged 0.9 eV. Three slower ones hadn't ended, and neither search can find a mechanism that wasn't among its routes.", "On our structures, mostly of non-metals, VASP's single points repeated 133 of r²SCAN+rVV10's barriers to 0.008 eV on average (1% of their mean size), and 159 reaction energies to 0.012 eV (1%). A finer k-mesh moved such values by under 0.01 eV on average (under 1%), and by 0.17 eV at most.", "Energies are electronic ones, extrapolated to no smearing, with no zero-point, thermal or entropy terms and no spin–orbit coupling. They hold for this slab and coverage, and the slab's size wasn't varied for this case."], "doubts": ["Some of these results are doubtful; see the notes after them."], "reacting_bonds": {"site_and_mechanism": "towards an Al atom bonded to one Cl and three O, with the Si brought to an O atom bonded to three Al", "bonds_to_form": ["Si141–O118"], "bonds_to_break": ["Si141–Cl148"], "bonds_free_to_break_or_stay": ["O118–Al139"]}, "outcome": "One saddle was found on the path.", "values": [{"quantity": "barrier", "definition": "The energy of the saddle less that of the surface before the step.", "eV": {"r²SCAN+rVV10": 0.1, "HSE06-D3(BJ)": 0.13, "rev-vdW-DF2": 0.1, "RPBE": 0.01, "ωB97M-V": 0.09}, "agreement": "The slab's 4 methods with dispersion span 0.04 eV.", "zero_point_term_to_add_eV": {"r²SCAN+rVV10": -0.01}}, {"quantity": "reverse barrier", "definition": "The energy of the saddle less that of the path's end.", "eV": {"r²SCAN+rVV10": 0.01, "HSE06-D3(BJ)": 0.0, "rev-vdW-DF2": 0.0, "RPBE": 0.04, "ωB97M-V": 0.01}, "agreement": "The slab's 4 methods with dispersion span 0.01 eV.", "zero_point_term_to_add_eV": {"r²SCAN+rVV10": 0.0}}, {"quantity": "reaction energy", "definition": "The energy of the path's end less that of the surface before the step. It's negative where the step releases energy. The product is the minimum in which this path ends, and may not be the lowest.", "eV": {"r²SCAN+rVV10": 0.09, "HSE06-D3(BJ)": 0.13, "rev-vdW-DF2": 0.1, "RPBE": -0.03, "ωB97M-V": 0.08}, "agreement": "The slab's 4 methods with dispersion agree on the sign, and span 0.05 eV.", "zero_point_term_to_add_eV": {"r²SCAN+rVV10": -0.01}}], "rate_constants": {"about": "log₁₀ of rates in s⁻¹ over one saddle at one site, by harmonic transition-state theory. Each takes its method's energies, and r²SCAN+rVV10's quantum vibrations of the atoms that the zero-point terms cover, with those under 50 cm⁻¹ raised to that. The spread is that of the methods with dispersion. It isn't the whole error, since tunnelling, other paths, anharmonic motion and the other atoms' entropy are left out. None is given where a barrier is too low for the theory, or from a molecule that the method binds by under 3kT. They haven't been checked against measurements, and aren't rates of growth or etching.", "tables": [{"of": "From the surface before the step over the saddle.", "rates": [{"celsius": 100, "log10_per_second": {"r²SCAN+rVV10": 11.4, "HSE06-D3(BJ)": 11.0, "rev-vdW-DF2": 11.4, "RPBE": null, "ωB97M-V": 11.5}, "spread_in_decades": 0.5}, {"celsius": 200, "log10_per_second": {"r²SCAN+rVV10": 11.7, "HSE06-D3(BJ)": 11.4, "rev-vdW-DF2": 11.7, "RPBE": null, "ωB97M-V": 11.8}, "spread_in_decades": 0.4}, {"celsius": 300, "log10_per_second": {"r²SCAN+rVV10": 11.9, "HSE06-D3(BJ)": 11.6, "rev-vdW-DF2": 11.9, "RPBE": null, "ωB97M-V": 12.0}, "spread_in_decades": 0.4}, {"celsius": 400, "log10_per_second": {"r²SCAN+rVV10": 12.0, "HSE06-D3(BJ)": 11.8, "rev-vdW-DF2": 12.0, "RPBE": null, "ωB97M-V": 12.1}, "spread_in_decades": 0.3}]}]}, "notes": ["A separate search over sites and conformers found no product of this equation alone that lies more than 0.05 eV below this path's."], "states": {"about": "All of these are r²SCAN+rVV10's, unless a key names another method. An atom's number is its place in the cell, and a bonded neighbour is any atom within about 1.3 times the sum of the covalent radii, which at a saddle can be a mere contact. Energies count from the surface before the step, with any arriving gas far away. An imaginary wavenumber is from DFT's curvature along a direction that the optimiser's model gave, so its size is a lower limit. A slab's gap and edges are those of the whole thin slab at its k-points, surface states and underside included, so they aren't the material's own. The dipole is the whole cell's, and is positive where its positive end is on top.", "in_order": [{"state": "the surface before the step", "is": "a minimum", "energy_eV": 0.0, "lengths_Å": {"Si141–O118": 1.72, "Si141–Cl148": 2.36, "O118–Al139": 1.85}, "bonded_neighbours_Å": {"O118": "Si141 1.72, Al139 1.85, Al107 1.96, Al104 2.20", "Al139": "O126 1.69, O130 1.70, O118 1.85, Cl148 2.26", "Si141": "O118 1.72, O132 1.73, O125 1.74, Cl146 2.27, Cl147 2.34, Cl148 2.36", "Cl148": "Al139 2.26, Si141 2.36"}, "bader_charges_e": {"O118": -1.72, "Al139": 2.56, "Si141": 3.12, "Cl148": -0.77}, "gap_eV": {"r²SCAN+rVV10": 3.27, "HSE06-D3(BJ)": 4.02}, "band_edges_from_the_vacuum_eV": {"r²SCAN+rVV10": {"highest_filled": -6.43, "lowest_empty": -3.16}, "HSE06-D3(BJ)": {"highest_filled": -6.91, "lowest_empty": -2.9}}, "dipole_e_Å": -0.44}, {"state": "the path's start", "is": "a minimum", "energy_eV": 0.0, "lengths_Å": {"Si141–O118": 1.72, "Si141–Cl148": 2.36, "O118–Al139": 1.85}}, {"state": "the saddle", "is": "a saddle", "energy_eV": 0.1, "lengths_Å": {"Si141–O118": 1.66, "Si141–Cl148": 3.06, "O118–Al139": 1.89}, "angles_deg": {"Cl148–Si141–O118": 70, "Al139–O118–Si141": 114}, "imaginary_wavenumber_per_cm": 44, "bonded_neighbours_Å": {"O118": "Si141 1.66, Al139 1.89, Al107 2.00", "Al139": "O126 1.70, O130 1.72, O118 1.89, Cl148 2.15", "Si141": "O118 1.66, O132 1.68, O125 1.74, Cl146 2.20, Cl147 2.30", "Cl148": "Al139 2.15"}, "bader_charges_e": {"O118": -1.72, "Al139": 2.56, "Si141": 3.15, "Cl148": -0.81}, "gap_eV": {"r²SCAN+rVV10": 3.22, "HSE06-D3(BJ)": 3.95}, "dipole_e_Å": -0.59}, {"state": "the path's end", "is": "a minimum", "energy_eV": 0.09, "lengths_Å": {"Si141–O118": 1.64, "Si141–Cl148": 3.4, "O118–Al139": 1.89}, "bonded_neighbours_Å": {"O118": "Si141 1.64, Al139 1.89, Al107 2.04", "Al139": "O126 1.71, O130 1.73, O118 1.89, Cl148 2.13", "Si141": "O118 1.64, O132 1.66, O125 1.74, Cl146 2.17, Cl147 2.35", "Cl148": "Al139 2.13"}, "bader_charges_e": {"O118": -1.71, "Al139": 2.56, "Si141": 3.17, "Cl148": -0.83}, "gap_eV": {"r²SCAN+rVV10": 3.47, "HSE06-D3(BJ)": 4.21}, "dipole_e_Å": -0.66}]}, "structures": {"about": "Positions in Å of the reacting groups and the atoms that hold them, with the vacuum along +z. The slab is periodic in its plane, so two bonded atoms may be printed a cell apart. The minima and saddles are r²SCAN+rVV10's.", "the path's start": "Al104 -1.79 2.07 11.04; Al107 -0.87 4.69 11.72; O118 -2.04 3.47 12.71; O125 -2.88 1.18 12.71; O126 -3.88 5.79 12.64; O130 -4.85 3.10 12.54; O132 -0.48 1.59 12.71; Al139 -3.69 4.19 13.13; Si141 -1.80 2.10 13.72; Cl146 -2.02 0.34 15.14; Cl147 -0.10 2.84 15.14; Cl148 -3.29 3.25 15.15", "the saddle": "Al104 -1.82 2.03 10.94; Al107 -0.89 4.69 11.75; O118 -2.06 3.51 12.87; O125 -2.80 1.20 12.59; O126 -3.88 5.79 12.62; O130 -4.82 3.12 12.55; O132 -0.41 1.59 12.71; Al139 -3.75 4.23 13.30; Si141 -1.72 2.08 13.63; Cl146 -2.26 0.55 15.12; Cl147 -0.16 2.85 15.14; Cl148 -3.57 3.76 15.39", "the path's end": "Al104 -1.83 2.00 10.88; Al107 -0.90 4.69 11.77; O118 -2.08 3.54 12.97; O125 -2.77 1.21 12.54; O126 -3.89 5.79 12.62; O130 -4.81 3.12 12.56; O132 -0.39 1.59 12.71; Al139 -3.79 4.26 13.36; Si141 -1.70 2.07 13.60; Cl146 -2.37 0.67 15.11; Cl147 -0.11 2.81 15.16; Cl148 -3.77 4.01 15.48"}, "notes_on_the_results": {"doubts": ["The search met a form of the surface 1.84 eV below the one that it began from, and energies count from the lower. A state that doesn't share that form may be too high by about as much.", "A rough scan along part of the path rose 0.83 eV above every state that is given. Scans can overshoot, but a higher saddle may have been missed."]}, "run_times": ["search for the lowest product with the learned potential PET-MAD and D3(BJ), 2 runs (148 atoms): 553 to 642 s each on 16 vCPUs (AMD EPYC).", "first guesses at the step's saddles with the learned potential PET-MAD and D3(BJ), 2 runs (148 atoms): 552 to 636 s each on 16 vCPUs (AMD EPYC, Intel Xeon).", "relaxations with a learned potential, and not DFT, 2 runs (148 atoms): 34 to 87 s each on one shared H100.", "checks of the proposed structures with the learned potential PET-MAD and D3(BJ), 3 runs (148 atoms): 20 to 140 s each on 8 vCPUs (Intel Xeon).", "r²SCAN+rVV10 relaxation in our DFT code, with the learned potential PET-MAD choosing the steps, 11 runs (140 to 148 atoms): 38 to 158 s each on 16 vCPUs (AMD EPYC, Intel Xeon).", "r²SCAN+rVV10 single point in our DFT code, with a search for lower electronic states, 14 runs (140 to 148 atoms): 43 to 169 s each on 16 vCPUs (AMD EPYC, AMD EPYC 9755, Intel Xeon, Intel Xeon 6975P-C).", "r²SCAN+rVV10 relaxation of a molecule in our DFT code, with the learned potential PET-MAD choosing the steps (8 atoms): 18 s on 8 vCPUs (AMD EPYC).", "r²SCAN+rVV10 single point of a molecule in our DFT code, with a search for lower electronic states (8 atoms): 25 s on 8 vCPUs (AMD EPYC).", "search for the step's paths with the learned potential PET-MAD and D3(BJ) (148 atoms): 4,025 s on 16 vCPUs (Intel Xeon).", "searches for saddles and their ends with a learned potential, and not DFT, 3 runs (148 atoms): 30 to 244 s each on one shared H100.", "turning groups about their bonds, with no energies: 2 s on 4 vCPUs (AMD EPYC).", "r²SCAN+rVV10 search for saddles and their ends in our DFT code, with the learned potential PET-MAD choosing the steps (148 atoms): 2,390 s on 16 vCPUs (AMD EPYC).", "rev-vdW-DF2 single point in our DFT code, with a search for lower electronic states (148 atoms): 44 s on 16 vCPUs (AMD EPYC).", "RPBE single point in our DFT code, with a search for lower electronic states (148 atoms): 25 s on 16 vCPUs (AMD EPYC).", "HSE06-D3(BJ) single point in our DFT code, with a search for lower electronic states (148 atoms): 20 s on one H100.", "ωB97M-V single point in our DFT code, with a search for lower electronic states (148 atoms): 26 s on one H100.", "rev-vdW-DF2 single points on 2 structures in our DFT code, with a search for lower electronic states (148 atoms): 88 s on 16 vCPUs (AMD EPYC).", "RPBE single points on 2 structures in our DFT code, with a search for lower electronic states (148 atoms): 54 s on 16 vCPUs (AMD EPYC).", "HSE06-D3(BJ) single points on 2 structures in our DFT code, with a search for lower electronic states (148 atoms): 26 s on one H100.", "ωB97M-V single points on 2 structures in our DFT code, with a search for lower electronic states (148 atoms): 57 s on one H100.", "r²SCAN+rVV10 force constants by finite differences in our DFT code, 3 runs (148 atoms): 442 to 596 s each on 16 vCPUs (AMD EPYC)."]}